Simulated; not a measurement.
{"formula": "Te2O3F2", "space_group": "P-1", "property": "refractive index and optical absorption", "method": {"name": "r²SCAN+rVV10 by independent particles, moved to HSE06's gap, without excitons, local fields, phonons or spin–orbit coupling", "program": "dft", "known_error": "In our tests on 54 crystals with direct gaps over 1.2 eV, it missed the refractive index measured below the gap by 3% on average, while Abbe numbers were about a quarter too high, and absorption near the edge was often only half the measured."}, "notes": ["Local fields would lower the index and the absorption most for light polarised perpendicular to its layers. In our tests on four layered semiconductors, that index less the one within the layers was 0.2 to 0.6 too high, so a large birefringence may be half the real one, and a small one many times too small or of the wrong sign. If p, d or f levels of Te form a band edge, spin–orbit coupling mixes them, which can brighten a weak or forbidden transition, though not one that parity forbids, and can shrink the spread between polarisations.", "Coordinates of k are in the reciprocal axes of the conventional cell.", "The remaining notes are on the crystal's structure and ground state.", "The gap in r²SCAN+rVV10 is typically 20 to 30% too narrow, by our tests."], "caution": "Some of these results are doubtful; see the notes after them.", "structure": {"cell": {"a": 5.072, "b": 6.225, "c": 6.821, "alpha": 98.32, "beta": 110.6, "gamma": 92.58}, "sites": [["Te", "2i", 0.1189, 0.4026, 0.2151], ["Te", "2i", 0.3639, 0.028, 0.7552], ["O", "2i", 0.0103, 0.8726, 0.7044], ["O", "2i", 0.14, 0.6838, 0.0665], ["O", "2i", 0.3874, 0.1504, 0.07], ["F", "2i", 0.1763, 0.4606, 0.708], ["F", "2i", 0.3897, 0.802, 0.5223]], "relaxed_in": "r²SCAN+rVV10", "starting_structure": "a calculated one from the Materials Project"}, "values": {"refractive_index_at_long_wavelengths": 2.03, "electronic_permittivity": 4.1, "refractive_index_at_589_nm": 2.08, "refractive_index_at_589_nm_by_polarisation": {"at 40° from a": 2.02, "at 35° from c": 2.09, "at 36° from b": 2.14}, "birefringence_at_long_wavelengths": 0.1, "birefringence_at_589_nm": 0.12, "abbe_number": 26, "onset_of_direct_absorption_at_1_per_μm_eV": 4.82, "onset_above_band_gap_eV": 0.16, "onset_of_direct_absorption_at_10_per_μm_eV": 5.0, "direct_absorption_at_589_nm_per_μm": 0, "efficiency_of_an_ideal_solar_cell_0.5_μm_thick_by_direct_absorption_percent": 0.0}, "ground_state": {"method": "r²SCAN+rVV10", "program": "dft", "energy_above_hull_meV_per_atom": 0, "magnetic_order": "none"}, "notes_on_the_results": {"notes": ["Every transition is moved up by 0.85 eV, which makes the least direct gap 4.81 eV, as in HSE06. The band gap in HSE06 is 4.66 eV, and without phonons nothing is absorbed between the two.", "The transition across r²SCAN+rVV10's least direct gap, at a point near k = (−0.16, 0.15, 0.52), is weak: its Kane energy 2|p|²/m is 0.36 eV, as a mean over polarisations. The first transition at that point whose mean Kane energy is 1 eV or more lies 0.38 eV higher.", "Some polarisation reaches 1 per μm at 4.81 eV, and at 4.97 eV all of them do, a spread of 0.16 eV.", "Up to 12 eV, the mean ε₂, smoothed, has peaks of 5.5 at 6.1 eV and 4.9 at 8.1 eV.", "Spin–orbit coupling, which is left out, narrows the least direct gap by 0.08 eV, and may move the onsets by as much.", "The onsets share the error of HSE06's gap. In our tests on crystals other than halides to which it gave 4 to 6 eV, HSE06 missed 14 measured band gaps by 0.4 eV on average, nearly always too narrow, and 28 edges of absorption by as much, either way."]}, "run_times": {"this_property": ["HSE06 single point with band energies (14 atoms, 36 k-points, bands at 6 k-points): 87 s on 16 vCPUs (AMD EPYC).", "r²SCAN+rVV10 single point with independent-particle optics, 2 runs (14 atoms, 96 k-points): 13 s (1 k-point for the optics, 25 empty bands) and 98 s (43 empty bands) on 16 vCPUs (AMD EPYC).", "Together these used 53 vCPU-minutes."]}}